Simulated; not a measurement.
{"formula": "V5Rh6Ge", "space_group": "Immm", "property": "magnetic ground state among collinear orders", "method": {"name": "r²SCAN", "program": "dft", "known_error": "On metals of V to Ni other than oxides and halides in our tests, it told rightly whether a magnet has a net moment or is an antiferromagnet in 82 of 96, made strong magnets' net moments 14% too large on average, and gave moments to 13 of 22 that have no magnetic order. Its competing phases and elements may have used any of our builds. Put on one zero, their energies agreed within 0.13 meV per atom in nine of ten, but about one magnetic run in fifty ended in another state."}, "notes": ["The moments are spins alone, and a site's is that within a sphere whose radius is about 0.4 of its atom's shortest bond.", "A label such as V1 counts that element's sites, in the structure's order.", "Plain r²SCAN's moments in the antiferromagnetic metals that we tested were about right where the measured ones are large, but 1 to 2 μB too high where those are about 2 μB or less. Plain r²SCAN also gives moments, small or large, to many metals that have no magnetic order."], "caution": "Some of these results are doubtful; see the notes after them.", "structure": {"cell": {"a": 3.998, "b": 6.982, "c": 11.694}, "sites": [["V", "2a", 0, 0, 0], ["V", "4i", 0, 0, 0.308], ["V", "4j", 0.5, 0, 0.1449], ["Rh", "4h", 0, 0.2184, 0.5], ["Rh", "8l", 0, 0.2708, 0.1693], ["Ge", "2d", 0.5, 0, 0.5]], "relaxed_in": "r²SCAN", "starting_structure": "a calculated one from the Alexandria database"}, "values": {"magnetic_order": "antiferromagnetic", "kind_of_order_is_decided_in_this_method": true, "net_moment_μB_per_formula_unit": 0.0, "site_moments_μB": {"V1": [1.33, -1.33], "V2": [0.56, -0.56], "V3": [1.0, -1.0], "Rh1": [0.04, -0.04]}, "list_of_orders": [{"order": "the ground state's order (spins opposed in all of the V1–V3 pairs at 2.62 Å, all of the V2–V3 pairs at 3.54 Å and none of the V1–V1 pairs at 4.00 Å)", "energy_meV_per_magnetic_atom": -5.3}, {"order": "spins opposed in all of the V1–V3 pairs at 2.62 Å, half of the V2–V3 pairs at 3.54 Å and none of the V1–V1 pairs at 4.00 Å", "energy_meV_per_magnetic_atom": -1.6}, {"order": "spins opposed in all of the V1–V3 pairs at 2.62 Å, none of the V2–V3 pairs at 3.54 Å and none of the V1–V1 pairs at 4.00 Å", "energy_meV_per_magnetic_atom": 0}]}, "ground_state": {"method": "r²SCAN", "program": "dft", "energy_above_hull_meV_per_atom": 0}, "notes_on_the_results": {"notes": ["By their coarse meshes of k-points, the list's energies can be several meV off.", "Spins are opposed in all of the V1–V3 pairs at 2.62 Å and in none of the V2–V3 pairs at 2.76 Å.", "This is the lowest state found from 27 collinear starts. The list's distances and energies, per V, are from rougher runs with fewer k-points, on the structure relaxed from parallel spins. With the two compared states relaxed and with the full k-points, this state lies 5.2 meV per V below the state that parallel spins led to. Some spins of a parallel start turned over by themselves, so there is no relaxed parallel state to compare with. The list leaves out further states, from +27 up."]}}